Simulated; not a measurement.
{"title": "A matched pair for the selective deposition of TiN: TiI₄, with aniline as the inhibitor, on TiN(100) and on SiO₂", "precursor": "TiI₄ [titanium tetraiodide]", "inhibitor": "aniline", "series": ["Selective deposition: TiI₄ [titanium tetraiodide], after aniline, on two surfaces. The first is each member in turn, and the second is amorphous SiO₂ with 4.1 OH per nm²", "Selective deposition: each precursor, after aniline, on two surfaces. The first is bare TiN(100), and the second is amorphous SiO₂ with 4.1 OH per nm²"], "method": "Plane-wave PAW DFT, on periodic slabs. Learned potentials quenched any glass and proposed the poses and paths, and r²SCAN+rVV10 refined the lowest, so it gives the structures, bond lengths and charges. The other functionals' energies are single points on those structures, with hybrids only where the slab has a gap. A lower pose or path may exist, and only a few sorts of first reaction were searched. On a layer those were up to three sorts at what is left of the surface, and one attack on the inhibitor.", "known_errors": "Such calculations failed our test of whether they predict a measured selectivity. A kinetic rule, which we fixed beforehand, turned their energies into a call of growth on one surface, on the other, or with no selectivity. It was right for 22 of 50 published cases (44%), where always saying “no selectivity” is right for 25. Of the 25 selective cases it got 6 and had 3 backwards, and it called 9 of the other 25 selective. Where all the functionals agreed it was right for 19 of 38. On 24 further cases it got 11, as does that same guess. This tests the slabs, the energies and that rule together, and says nothing of any one energy's accuracy. The simpler comparisons of rates that are given here weren't tested themselves, and neither they nor the methods' agreement should be read as a forecast of whether or where a film grows. Each surface is one small, ideal patch, which is taken to stay as it is. A rate is that of the most reactive site that was found, however scarce, so a face with few such sites can seem as reactive as one with many. Steps, grain boundaries, dirt, later reactions, the precursor's decomposition in the gas and the growth of nuclei are left out, so a ratio of first steps' rates isn't a film's selectivity. This method's transition states missed our check against measurements: r²SCAN+rVV10 put 18 of 19, mostly of small molecules on silicon and metals, lower against the gas than experiments do, and was off by 0.38 eV on average (76% of their mean size, or 3.7 decades in a rate at 250 °C), and rev-vdW-DF2 by 0.30 eV (59%). A second check judged r²SCAN+rVV10's mean errors by pass marks that we fixed beforehand. Its measurements are mostly of small molecules, and its desorptions mostly of weakly bound ones, near 200 K. The 55 free-energy barriers to desorption from metals were 22% off, mostly too high, which passes, but is no better than guessing one value for all (rev-vdW-DF2 was 30% off, mostly too low, and misses). Without Au and Ag r²SCAN+rVV10's error is 32%, which would miss. The 31 on bare oxides and graphite were 18% off, which passes (rev-vdW-DF2 was 29% off, and misses). The 20 prefactors of desorption were 1.5 decades off, mostly too high, which only just passes, but is no better than guessing one value for all. The 16 free-energy barriers to a first reaction on metals were 26% off, mostly too low, which misses (rev-vdW-DF2 was 26% off, mostly too low, and misses). The 14 free-energy barriers to a layer's decomposition on metals were 51% off, mostly too high, which misses, and is no better than guessing one value for all (rev-vdW-DF2 was 50% off, and misses). The worst was four times too high, in a perfect layer that left its fragments no free site, and 3 more layers gave no value. The 10 chances that a precursor reacts at a collision were 4.2 decades off, too high in 8, which misses, and is no better than guessing one value for all (rev-vdW-DF2 was 4.0 decades off, too high in 8, and misses). About half of those references are our estimates from the dose that saturates a face, whereas the calculation is for its best site. The 12 chances that H₂ or CH₄ reacts at a collision with a metal were 1.6 decades off, too high in 12, which passes (rev-vdW-DF2 was 1.0 decades off, too high in 10, and passes). The 43 full layers' densities were 27% off, which misses. On metals the outcome was right for 42 of 43 molecules that react on heating, and 18 of 27 that leave whole, which misses. Another 5 of its slowest cases hadn't ended. No rate was checked for a precursor of Mo, Ru or Hf, on a native oxide, or for any precursor on a layer. The SiO₂ slab isn't in its lowest form. The values here count from the slab as it was prepared, unless they say otherwise.", "definitions": "Energies are electronic ones, in eV, with no zero-point term. A binding energy, a top and a reaction energy count from the surface and the molecule apart, and are negative where they lie lower. A reaction's top is its highest saddle, or what stands in for one, and its products may lie higher still. Its barrier is that top above the whole molecule's bound state, as it's given. No barrier was searched between that state and the gas or a path's start, so the desorption barrier is taken as the binding's size. A reaction's values are those of the site where its path was followed, and its product may lie lower at another. A table of the fastest reaction's rates takes each method's own fastest at each temperature. But on a layer each reaction's way in from the gas was followed too, and gives the top where it's the harder step. A star marks what is bound to the surface, and ·H a molecule or ligand that has taken up a hydrogen.", "rates": {"about": "Rates are by transition-state theory, from each named method's energies on r²SCAN+rVV10's structures, with a value for each temperature. The spread is the range of the methods' logarithms. rev-vdW-DF2 and optB88-vdW are close kin, so their agreement shows little. Gases are ideal, with their translation, rigid rotation, symmetry number and spin. Calculated vibrations are r²SCAN+rVV10's harmonic ones, of the whole molecule and of the surface's light atoms that it engages. A small imaginary one counts as real, and any under 50 cm⁻¹ is raised to that. Vibrations from the clean face are r²SCAN+rVV10's harmonic ones for the same sort of state without the inhibitor, so they leave out any entropy that crowding takes. Estimated vibrations come from a rule of ours, which turns a gas's rigid motions into soft vibrations and is fitted to calculated ones, so their prefactors are only typical ones. On 919 calculated states, most of them outside that fit, it misses the free energy's thermal part by 12% on average (about 13-fold in a rate at 280 °C), and by far more with bulky ligands, so it's shifted to match a like calculated state where there is one. Every site is taken to cover 0.2 nm², to match the calculated one, to ignore its neighbours and to trap each molecule that strikes it while it's empty. Desorption follows from that by detailed balance. “At once” marks a constant over kT/h, about 10¹³ s⁻¹, where this theory fails and no spread is given. A reaction's rate is how fast an unreacted site is converted for good, if that were its only reaction. A product can fall back until its by-product leaves, or until a further step uses it up, which is assumed to take a second. Only the time that a site spends unreacted is counted, so a rate can exceed that step's. An H atom that splits off an arriving molecule on a metal is assumed not to return. The rate includes the wait for a molecule, so it can't exceed the collisions, and methods that all reach that limit may still differ on the barrier. Tunnelling, other conformers and a weakly bound molecule's free gliding are left out, so the spread isn't the whole error. These are single steps on an ideal face, and not rates of growth.", "celsius": [250, 400, 550], "pressures_Pa": {"precursor": 10, "inhibitor": 100}}, "surfaces": {"TiN(100)": {"is": "bare TiN(100)", "work_function_eV": {"r²SCAN+rVV10": 2.79}}, "SiO₂": {"is": "amorphous SiO₂ with 4.1 OH per nm²", "note": "This is one patch of 1.5 nm² of one glass, whose sites differ from each other and from other patches'. It has strained small rings, and hollows about 5 Å deep.", "slab's_band_edges_from_the_vacuum_eV": {"r²SCAN+rVV10": {"highest_filled": -8.15, "lowest_empty": -1.93}, "HSE06-D3(BJ)": {"highest_filled": -9.09, "lowest_empty": -1.75}}}}, "precursor_on_the_clean_surfaces": {"TiN(100)": {"cell": "1.16 nm², 104 atoms before the gas, 3×3 k-points and 510 eV", "whole_molecule": {"held_by": "1 bond between its Ti and the face's N and 4 bonds between its I and the face's Ti", "shortest_distances_Å": {"its Ti to the face's N": 1.98, "its I to the face's Ti": 2.88}, "its_most_stretched_bond": "Ti–I, by 10%", "bader_charge_of_the_bound_molecule_e": -0.89, "binding_energy_eV": {"r²SCAN+rVV10": -4.49, "rev-vdW-DF2": -3.84, "optB88-vdW": -4.01, "spread": "0.65 eV (14%)"}, "vibrations": "calculated", "desorption": {"log10_prefactor_per_second_at_400_C": 18.1, "log10_rate_constant_per_second": {"r²SCAN+rVV10": [-23.8, -14.4, -8.5], "rev-vdW-DF2": [-17.6, -9.6], "optB88-vdW": [-19.1, -10.8, -5.6]}}}, "fastest_reaction_by_r²SCAN+rVV10_at_400_C": {"equation": "TiI₄ → TiI₃* + I*", "doubts": ["Some of these results are doubtful; see the notes after them."], "sort": "scission of its Ti–I bond", "lengths_at_its_top_Å": {"Ti–I, parting": 4.3}, "bader_charge_of_the_gas's_atoms_at_its_end_e": -0.94, "reaction_energy_eV": {"r²SCAN+rVV10": -3.81, "rev-vdW-DF2": -3.14, "optB88-vdW": -3.34, "spread": "0.67 eV (18%)"}, "vibrations": "calculated", "log10_prefactor_per_second_at_400_C": 13.1, "notes_on_the_results": {"doubts": ["By r²SCAN+rVV10 at 400 °C its product mostly falls back, so its rate rests on the assumed further step, and would be higher if that is quicker."]}}}, "SiO₂": {"cell": "1.45 nm², 101 atoms before the gas, 1×1 k-points and 540 eV", "whole_molecule": {"held_by": "2 bonds between its Ti and the face's O and 1 hydrogen bond between its I and the face's H", "shortest_distances_Å": {"its Ti to the face's O": 2.2, "its I to the face's H": 2.68}, "its_most_stretched_bond": "Ti–I, by 7%", "bader_charge_of_the_bound_molecule_e": -0.02, "binding_energy_eV": {"r²SCAN+rVV10": -0.78, "rev-vdW-DF2": -0.57, "optB88-vdW": -0.82, "HSE06-D3(BJ)": -1.07, "ωB97M-V": -0.9, "spread": "0.50 eV (64%)"}, "vibrations": "calculated", "desorption": {"log10_prefactor_per_second_at_400_C": 18.0, "log10_rate_constant_per_second": {"r²SCAN+rVV10": [11.6, 13.0, "at once"], "rev-vdW-DF2": ["at once", "at once", "at once"], "optB88-vdW": [11.1, 12.7, "at once"], "HSE06-D3(BJ)": [8.8, 10.9, 12.1], "ωB97M-V": [10.4, 12.1, 13.2]}}}, "fastest_reaction_by_r²SCAN+rVV10_at_400_C": {"equation": "O–H* + TiI₄ → O–TiI₃* + HI", "sort": "exchange of its I with the face's O–H", "lengths_at_its_top_Å": {"O–H, parting": 1.11, "H–I, forming": 2.01, "Ti–O, forming": 1.94}, "reaction_energy_with_the_by_product_in_the_gas_eV": {"r²SCAN+rVV10": -0.48, "rev-vdW-DF2": -0.46, "optB88-vdW": -0.64, "HSE06-D3(BJ)": -0.74, "ωB97M-V": -0.68, "spread": "0.28 eV (58%)"}, "desorption_barrier_of_the_by_product_eV": {"r²SCAN+rVV10": 0.24, "rev-vdW-DF2": 0.22, "optB88-vdW": 0.32, "HSE06-D3(BJ)": 0.34, "ωB97M-V": 0.26, "spread": "0.12 eV (50%)"}, "vibrations": "calculated", "log10_prefactor_per_second_at_400_C": 12.3, "notes_on_the_results": {"doubts": ["A path with a saddle 0.10 eV lower was passed over, for its poorer product or its other stages."]}}}}, "inhibitor_on_the_clean_surfaces": {"TiN(100)": {"cell": "1.16 nm², 104 atoms before the gas, 3×3 k-points and 510 eV", "whole_molecule": {"held_by": "1 bond between its N and the face's Ti", "shortest_distances_Å": {"its N to the face's Ti": 2.37}, "bader_charge_of_the_bound_molecule_e": -0.05, "binding_energy_eV": {"r²SCAN+rVV10": -1.35, "rev-vdW-DF2": -1.16, "optB88-vdW": -1.31, "spread": "0.19 eV (14%)"}, "vibrations": "calculated", "desorption": {"log10_prefactor_per_second_at_400_C": 17.4, "log10_rate_constant_per_second": {"r²SCAN+rVV10": [5.7, 8.3, 9.9], "rev-vdW-DF2": [7.5, 9.7, 11.1], "optB88-vdW": [6.0, 8.6, 10.2], "spread": [1.8, 1.4, 1.2]}}}, "fastest_reaction_by_r²SCAN+rVV10_at_400_C": {"equation": "aniline → NHPh* + H*, by N–H scission, with the H going to the face's N", "doubts": ["Some of these results are doubtful; see the notes after them."], "sort": "scission of its N–H bond at the face's N", "lengths_at_its_top_Å": {"N–H, parting": 1.37, "H–N, forming": 1.25}, "bader_charge_of_the_gas's_atoms_at_its_end_e": -0.31, "reaction_energy_eV": {"r²SCAN+rVV10": -0.71, "rev-vdW-DF2": -0.42, "optB88-vdW": -0.57, "spread": "0.29 eV (41%)"}, "vibrations": "calculated and estimated", "log10_prefactor_per_second_at_400_C": 12.8, "notes_on_the_results": {"doubts": ["By r²SCAN+rVV10 at 400 °C its H could return within a second, so its rate holds only if that H is carried off."]}}, "other_reactions": [{"equation": "aniline → C₆H₆N* + H*, by C–H scission, on the face's metal atoms", "doubts": ["Some of these results are doubtful; see the notes after them."], "r²SCAN+rVV10": {"reaction_energy_eV": -0.55}, "notes_on_the_results": {"doubts": ["Its reaction energy is that of a lower form of the product, to which no way was calculated."]}}, {"equation": "aniline → C₆H₆N* + H*, by C–H scission, with the H going to the face's N", "r²SCAN+rVV10": {"reaction_energy_eV": -0.03}, "notes_on_the_results": {"doubts": ["At 400 °C its product mostly falls back."]}}]}, "SiO₂": {"cell": "1.45 nm², 101 atoms before the gas, 1×1 k-points and 540 eV", "whole_molecule": {"held_by": "1 hydrogen bond between its N and the face's H", "shortest_distances_Å": {"its N to the face's H": 1.73}, "bader_charge_of_the_bound_molecule_e": 0.11, "binding_energy_eV": {"r²SCAN+rVV10": -1.13, "rev-vdW-DF2": -1.03, "optB88-vdW": -1.3, "HSE06-D3(BJ)": -1.16, "ωB97M-V": -1.17, "spread": "0.27 eV (24%)"}, "vibrations": "calculated", "desorption": {"log10_prefactor_per_second_at_400_C": 17.1, "log10_rate_constant_per_second": {"r²SCAN+rVV10": [7.5, 9.6, 11.0], "rev-vdW-DF2": [8.5, 10.4, 11.6], "optB88-vdW": [5.8, 8.4, 9.9], "HSE06-D3(BJ)": [7.2, 9.4, 10.8], "ωB97M-V": [7.1, 9.4, 10.8], "spread": [2.7, 2.0, 1.7]}}}, "fastest_reaction_by_r²SCAN+rVV10_at_400_C": {"equation": "OH* + aniline → NHPh* + H₂O", "doubts": ["Some of these results are doubtful; see the notes after them."], "sort": "condensation of its N–H with the face's O–H group", "lengths_at_its_top_Å": {"N–H, parting": 1.34, "O–H, parting": 1.34, "Si–N, forming": 1.85, "H–O, forming": 1.18}, "desorption_barrier_of_the_by_product_eV": {"r²SCAN+rVV10": 0.5, "rev-vdW-DF2": 0.38, "optB88-vdW": 0.46, "HSE06-D3(BJ)": 0.39, "ωB97M-V": 0.47, "spread": "0.12 eV (24%)"}, "vibrations": "calculated", "log10_prefactor_per_second_at_400_C": 11.8, "notes_on_the_results": {"doubts": ["An approximate top stands in for its transition state, so its rate is rough.", "Its top is a saddle that a separate search of ours found, and wasn't converged again here."]}}, "other_reactions": [{"equation": "aniline → NHPh* + H*, by N–H scission, opening one of the face's Si–O bonds", "r²SCAN+rVV10": {"reaction_energy_eV": -0.46}, "notes_on_the_results": {"doubts": ["At 400 °C its product mostly falls back."]}}]}}, "inhibitor_layers": {"TiN(100)": {"form": "a layer of C₆H₆N from aniline, held by N–Ti bonds (aniline → C₆H₆N* + ½ H₂)", "doubts": ["Some of these results are doubtful; see the notes after them."], "molecules_in_the_cell": 8, "height_Å": 6.5, "bonds_to_the_face": {"N–Ti": {"for_each_molecule": 1.0, "mean_Å": 1.97}}, "share_of_the_face_hidden_from_above": 0.92, "widest_opening_from_above_Å": 0.9, "widest_opening_with_one_missing_Å": 2.0, "energy_of_adding_the_first_eV": {"r²SCAN+rVV10": -1.27, "rev-vdW-DF2": -0.99, "optB88-vdW": -1.19, "spread": "0.28 eV (22%)"}, "notes_on_the_results": {"doubts": ["The program warned of the cell with 4 molecules (density in vacuum).", "The program warned of the cell with 5 molecules (density in vacuum).", "The program warned of the cell with 6 molecules (density in vacuum).", "The program warned of the cell with 7 molecules (density in vacuum).", "The program warned of the cell with 8 molecules (density in vacuum).", "The program warned of the cell with 9 molecules (density in vacuum).", "The program warned of the layer with a hole (density in vacuum)."]}}, "SiO₂": {"form": "a layer of C₆H₆N from aniline, held by N–Si bonds, in place of some of the face's OH (aniline + OH* → C₆H₆N* + H₂O)", "molecules_in_the_cell": 5, "molecules_per_nm2": 3.4, "height_Å": 3.9, "bonds_to_the_face": {"N–Si": {"mean_Å": 1.7}}, "hydrogen_bonds": {"the face's O–H to its N": {"for_each_molecule": 0.2, "mean_Å": 1.78}, "its N–H to the face's O": {"for_each_molecule": 0.2, "mean_Å": 2.17}}, "share_of_the_face_hidden_from_above": 0.81, "widest_opening_from_above_Å": 3.2, "widest_opening_with_one_missing_Å": 4.3, "energy_of_adding_the_first_eV": {"r²SCAN+rVV10": 0.11, "rev-vdW-DF2": 0.12, "optB88-vdW": -0.07, "HSE06-D3(BJ)": -0.05, "ωB97M-V": 0.0, "spread": "0.19 eV (173%)"}, "notes_on_the_results": {"doubts": ["By r²SCAN+rVV10 this form wouldn't be taken up in 100 s at 100 Pa and then stay for a second, between 100 and 300 °C, so the layer may not form.", "At 200 °C, with the inhibitor at 100 Pa and what it gives off at 0.1 Pa, this layer's free energy is about 0.4 eV a cell above that of a layer of 1 molecule, by r²SCAN+rVV10 and a lone molecule's thermal terms. So it would fill only with more of the inhibitor, or less of that gas."]}}}, "precursor_on_a_full_layer": {"TiN(100)": {"cell": "1.78 nm², with 264 atoms in the slab and its layer, 2×2 k-points and a cutoff of 510 eV", "whole_molecule": {"held_by": "no bond or hydrogen bond, going by distances", "shortest_distances_Å": {"its I to an inhibitor's H": 3.11}, "height_of_its_Ti_above_the_undisturbed_layer's_highest_heavy_atom_Å": 4.0, "bader_charge_of_the_bound_molecule_e": -0.23, "binding_energy_eV": {"r²SCAN+rVV10": -0.53, "rev-vdW-DF2": -0.45, "optB88-vdW": -0.64, "spread": "0.19 eV (36%)"}, "vibrations": "estimated", "desorption": {"log10_rate_constant_per_second": {"r²SCAN+rVV10": ["at once", "at once", "at once"], "rev-vdW-DF2": ["at once", "at once", "at once"], "optB88-vdW": [12.6, "at once", "at once"]}}}, "other_reactions": [{"equation": "TiI₄ → TiI₃* + I*", "doubts": ["Some of these results are doubtful; see the notes after them."], "r²SCAN+rVV10": {"reaction_energy_eV": 0.47}, "notes_on_the_results": {"doubts": ["At 400 °C its product mostly falls back.", "Its saddle wasn't followed down to the reactants and the products."]}}]}, "SiO₂": "It wasn't calculated, since this layer isn't shown to stay at any of these temperatures, by any of the methods."}, "precursor_on_a_layer_with_one_molecule_missing": {"TiN(100)": {"cell": "1.78 nm², with 251 atoms in the slab and its layer, 2×2 k-points and a cutoff of 510 eV", "whole_molecule": {"held_by": "no bond or hydrogen bond, going by distances", "shortest_distances_Å": {"its I to an inhibitor's H": 3.22}, "bader_charge_of_the_bound_molecule_e": -0.27, "binding_energy_eV": {"r²SCAN+rVV10": -0.72, "rev-vdW-DF2": -0.6, "optB88-vdW": -0.84, "spread": "0.24 eV (33%)"}, "vibrations": "estimated", "desorption": {"log10_prefactor_per_second_at_400_C": 17.4, "log10_rate_constant_per_second": {"r²SCAN+rVV10": [11.8, 13.0, "at once"], "rev-vdW-DF2": [13.0, "at once", "at once"], "optB88-vdW": [10.7, 12.2, 13.1], "spread": [2.3, null, null]}}}, "other_reactions": [{"equation": "[C₆H₆N]* + TiI₄ → I* + [C₆H₆N]TiI₃*, where the inhibitor's group is in square brackets", "doubts": ["Some of these results are doubtful; see the notes after them."], "r²SCAN+rVV10": {"reaction_energy_eV": -0.65}, "notes_on_the_results": {"doubts": ["At 400 °C its product mostly falls back.", "Its product is a neutral TiC₆H₆NI₃ with no bond to the face or the layer, which could desorb. That wasn't calculated, so its rate isn't that of anything's staying, and leaves out any escape before that product falls back.", "Other bonds changed too, or an inhibitor was pushed up, and the energies include that."]}}]}, "SiO₂": "It wasn't calculated, since this layer isn't shown to stay at any of these temperatures, by any of the methods."}, "comparison": {"about": "These are calculated steps on ideal slabs, and no forecast of whether or where a film grows, even where the methods agree. A rule that we built on such steps called 22 of 50 published cases of selective deposition rightly (44%), where always saying “no selectivity” gets 25. What follows comes from the same states as the rates above. The precursor's uptake is how often an empty site gains it for at least a second. Where the bound molecule stays that long, every collision is assumed to count, less any that a calculated saddle before that state turns back. Otherwise it's the collisions times the chance of its likeliest reaction that leaves its central atom there. It has a range where a product can fall back or carry that atom off, or where the whole molecule, if it ignored its neighbours, would fill most sites but leaves within a second, as the further step that uses that state up takes a second or no time. Where r²SCAN+rVV10 has a by-product leave within that second, its calculated exit is the further step, and gives no range. By our own criterion the inhibitor stays where a lone molecule takes the layer's form within 100 s at 100 Pa, and then can't return to the gas within a second. A form that loses an H to a metal, or an acidic one to a bare metallic nitride's N or a metal's adsorbed O (whose hop to the metal is assumed), stays instead unless it's over 0.2 eV uphill in free energy, with that H adsorbed or gone as H₂ at 0.1 Pa, and always where we lack the H's energy. The layer is then taken to be complete, unless heat removes one of its molecules, or takes one over the top of a scission on a metal (other than a β hydrogen's), within a second, which may only thin it, and the precursor then has no rate. Nor has it where a form that wouldn't last crosses such a top, or loses one of two fragments other than H, sooner than it returns to the gas. Otherwise, where no form stays the surface is taken to be clean, though a few molecules may still break there, and where only another form does, whose layer wasn't calculated, the precursor has no rate. A layer is full by our own cut-off on what a further molecule gains, and a missing molecule's site is as it was before the inhibitor came. Further bonds, cross-links and reactions of a molecule's leftover ligands are left out, and only a few sorts of loss were searched. A form that has given off a by-product is assumed not to return, though on a hydroxylated oxide it might, by taking a neighbouring OH's proton.", "the_inhibitor's_fate": {"TiN(100)": {"note": "These leave out its decomposition, which has no calculated rate.", "r²SCAN+rVV10": ["stays unless it decomposes", "stays unless it decomposes", "stays unless it decomposes"], "rev-vdW-DF2": ["stays unless it decomposes", "stays unless it decomposes", "stays but may not fill its layer"], "optB88-vdW": ["stays unless it decomposes", "stays unless it decomposes", "stays unless it decomposes"]}, "SiO₂": {"r²SCAN+rVV10": ["reacts too slowly to stay", "reacts too slowly to stay", "reacts too slowly to stay"], "rev-vdW-DF2": ["reacts too slowly to stay", "reacts too slowly to stay", "reacts too slowly to stay"], "optB88-vdW": ["reacts too slowly to stay", "reacts too slowly to stay", "reacts too slowly to stay"], "HSE06-D3(BJ)": ["reacts too slowly to stay", "reacts too slowly to stay", "reacts too slowly to stay"], "ωB97M-V": ["reacts too slowly to stay", "reacts too slowly to stay", "reacts too slowly to stay"]}}, "log10_of_the_precursor's_uptake_on_TiN(100)_over_that_on_SiO₂": {"without the inhibitor": {"r²SCAN+rVV10": [2.6, 3.3], "rev-vdW-DF2": [3.2, 4.1], "optB88-vdW": [1.1, 2.1, 2.7]}}, "at_400_C": {"the inhibitor": "By r²SCAN+rVV10, on TiN(100) the inhibitor stays unless it decomposes, and on SiO₂ it reacts too slowly to stay. On TiN(100) the layer's form lasts only if the H that it loses is carried off. On TiN(100) no rate is given for the layer's loss by heat or NH₃. On SiO₂ the inhibitor would react in about 10^3.9 s, so a longer dose or a slightly lower barrier would leave some of it. On SiO₂ the inhibitor's own barrier is rough, as its top is no saddle. The film's own surface is like TiN(100), so in this model further doses of the inhibitor would fare on the film as they do there.", "without the inhibitor": "By r²SCAN+rVV10, on TiN(100) the precursor binds by 4.5 eV and stays, and is assumed to be taken up at every collision, which is an upper limit, as any barrier on its way in is left out. On SiO₂ the precursor is taken up by reacting (O–H* + TiI₄ → O–TiI₃* + HI), at about 10^1 s⁻¹. On SiO₂ that reaction may have an easier way than the one that is given, so the rate may be too low. Its calculated uptake is at least tenfold faster on TiN(100) by all 3 methods. It's over 1 s⁻¹ on both by all 3 methods."}}, "run_times": {"about": "Measured hours of all the calculations that this pair draws on, most of which other records share. A card is a GPU.", "programs": ["dft", "dft", "PET-MAD-S 1.6.0", "simple-dftd3 1.7"], "r²SCAN+rVV10": {"core_hours": 1413.86}, "rev-vdW-DF2": {"core_hours": 163.95}, "optB88-vdW": {"core_hours": 181.01}, "HSE06-D3(BJ)": {"core_hours": 18.96, "card_hours": 0.09}, "ωB97M-V": {"core_hours": 21.52, "card_hours": 0.16}, "searches, and other runs": {"core_hours": 522.78, "card_hours": 0.23}}}